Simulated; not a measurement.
{"property": "energy of a planar fault", "host": "ZnS", "host_structure": "zinc-blende", "fault": "intrinsic stacking fault on (1 1 1)", "condition": "−2% of biaxial strain", "series": ["The intrinsic stacking fault on (1 1 1) in zinc-blende ZnS, by biaxial strain"], "definition": "The energy is the excess over the perfect crystal, for each unit of the fault's area. The strain lies in the fault's plane, and the crystal is free along the normal.", "method": "r²SCAN, with plane waves and PAW, in a periodic cell of 28 atoms with no vacuum, and one fault in its 44 Å. The stacking defines the structure, so none was searched for. The atoms and the cell relaxed along the normal, keeping the threefold symmetry. The plane waves faded out smoothly about a cutoff of 360 eV, with Gaussian smearing of 0.01 eV, and energies are taken to zero width. It was relaxed on 7×7×1 k-points, and its energy is on 12×12×1. The DFT code's search for lower electronic states ran on each final structure, and included magnetic ones. HSE06, PBEsol and LDA repeated it as single points on r²SCAN's structures, at 300, 300 and 300 eV. The structures were scaled by 0.994 for PBEsol and 0.983 for LDA, which brings the pure host to that functional's own volume. HSE06 took the coarser mesh, and its energies add r²SCAN's change from that to the finer one. TASK gave band edges alone. There is no spin–orbit coupling, and no vibration or temperature. Neighbours are listed out to 2.85 Å, or to 1.22 times the nearest one's distance if that is more.", "known_errors": "Against measured intrinsic, I2 and single Shockley faults in 20 semiconductors, the median error was 10% (6 mJ/m²) in r²SCAN, 11% in HSE06, 18% in PBEsol and 29% in LDA. r²SCAN missed by a factor of 1.7 to 4.6 in ZnO, where it was low, and in GaN, InN, BeO, ZnS and ZnSe, where it was high. Other stackings' energies weren't checked. Cells half as long again moved 14 faults' energies by 1.2 mJ/m² (0.5%) on average, and at most by 9 (2.5%). The effect of strain or of carriers hasn't been checked against measurements.", "fault_energy_mJ_per_m2": {"r2SCAN": 7.0, "HSE06": 2.2, "PBEsol": 6.5, "LDA": 7.8}, "agreement": "The methods agree on the sign. They span 5.6, or 95% of their mean size.", "band_edges": {"about": "These are one-electron levels of the repeated cell, with no exciton. Each shift is from the perfect crystal's edge, aligned by the atoms' potentials midway between faults, and a narrowing over the gap means that the bands overlap. r²SCAN looked for the edges at the crystal's valleys and along lines of the plane's zone, and the other functionals took its best k-points, which are in the cell's first two reciprocal vectors. A share is a level's within 4 Å of a fault's middle, where 21% of the atoms lie. A level that the fault binds weakly or repels depends on the faults' spacing, and on the field that their steps of potential leave between them. A shift away from the gap comes from the repetition, and a lone fault has none. Against 12 measured falls of an exciton's energy at stacking faults, HSE06's narrowing had a median error of 23% (0.03 eV). It was within 15% for six of seven faults in 4H-SiC and 78% too large for the (4,1) fault, and 31 to 52% too small in GaN, ZnO and GaAs. Other boundaries' levels weren't checked. Cells half as long again moved five narrowings by 0.02 eV (14%) on average, and more than doubled 3C-SiC's, which is polar.", "HSE06": {"perfect_gap_eV": 3.41, "narrowing_eV": -0.003, "last_filled_level": {"shift_eV": 0.004, "share_near_a_fault": 0.29, "k_in_the_plane": [0.0, 0.0]}, "first_empty_level": {"shift_eV": 0.008, "share_near_a_fault": 0.19, "k_in_the_plane": [0.0, 0.0]}}, "r2SCAN": {"perfect_gap_eV": 2.741, "narrowing_eV": -0.005, "last_filled_level": {"shift_eV": 0.003, "share_near_a_fault": 0.27, "k_in_the_plane": [0.0, 0.0]}, "first_empty_level": {"shift_eV": 0.008, "share_near_a_fault": 0.19, "k_in_the_plane": [0.0, 0.0]}}, "TASK": {"perfect_gap_eV": 3.908, "narrowing_eV": -0.007, "last_filled_level": {"shift_eV": 0.003, "share_near_a_fault": 0.26, "k_in_the_plane": [0.0, 0.0]}, "first_empty_level": {"shift_eV": 0.009, "share_near_a_fault": 0.18, "k_in_the_plane": [0.0, 0.0]}}, "agreement_on_the_narrowing": "Every method is within 0.01 of zero."}, "rise_in_an_electron's_potential_energy_across_the_fault_towards_the_cation_face_eV": {"r2SCAN": 0.003, "HSE06": 0.01, "PBEsol": -0.002, "LDA": -0.011}, "at_the_fault_r2SCAN": {"energy_for_each_cell_of_the_plane_meV": 5.3, "area_of_that_cell_ang2": 12.08, "on_the_coarser_mesh_mJ_per_m2": 7.0, "expansion_along_the_normal_ang": 0.015, "layers_by_cubic_or_hexagonal_stacking": "cccccchhcccccc", "nearest_inequivalent_atoms": [{"element": "S", "height_ang": -3.57, "stacking": "cubic", "neighbours_ang": "3 Zn at 2.311, 1 Zn at 2.325", "bader_charge_e": -0.97}, {"element": "Zn", "height_ang": -2.74, "stacking": "hexagonal", "neighbours_ang": "3 S at 2.311, 1 S at 2.329", "bader_charge_e": 0.97}, {"element": "S", "height_ang": -0.42, "stacking": "hexagonal", "neighbours_ang": "3 Zn at 2.311, 1 Zn at 2.329", "bader_charge_e": -0.97}, {"element": "Zn", "height_ang": 0.42, "stacking": "hexagonal", "neighbours_ang": "3 S at 2.311, 1 S at 2.328", "bader_charge_e": 0.97}, {"element": "S", "height_ang": 2.74, "stacking": "hexagonal", "neighbours_ang": "3 Zn at 2.310, 1 Zn at 2.328", "bader_charge_e": -0.97}, {"element": "Zn", "height_ang": 3.57, "stacking": "cubic", "neighbours_ang": "3 S at 2.310, 1 S at 2.324", "bader_charge_e": 0.97}]}, "perfect_crystal_r2SCAN": {"space_group": "F-43m (216)", "unstrained_cell_to_which_the_indices_refer": {"a_ang": 5.39, "b_ang": 5.39, "c_ang": 5.39, "alpha": 90.0, "beta": 90.0, "gamma": 90.0}, "bulk_modulus_at_fixed_shape_and_sites_GPa": 79, "unstrained_gap_eV": 2.71, "stress_xx_yy_zz_GPa_tension_positive": [-3.4, -3.4, 0.0], "atoms": [{"element": "S", "neighbours_ang": "3 Zn at 2.310, 1 Zn at 2.325", "bader_charge_e": -0.97}, {"element": "Zn", "neighbours_ang": "3 S at 2.310, 1 S at 2.325", "bader_charge_e": 0.97}]}, "structure_r2SCAN": {"space_group": "P3m1 (156)", "cell_ang": [[3.735, 0.0, 0.0], [1.868, 3.235, 0.0], [0.0, 0.0, 44.144]], "atoms_ang": ["Zn 0.000 0.000 -0.008", "S 0.000 0.000 2.318", "Zn 3.735 2.157 3.145", "S 3.735 2.157 5.470", "Zn 1.868 1.078 6.297", "S 1.868 1.078 8.622", "Zn 0.000 0.000 9.449", "S 0.000 0.000 11.774", "Zn 3.735 2.157 12.601", "S 3.735 2.157 14.926", "Zn 1.868 1.078 15.753", "S 1.868 1.078 18.078", "Zn 0.000 0.000 18.908", "S 0.000 0.000 21.237", "Zn 1.868 1.078 22.068", "S 1.868 1.078 24.396", "Zn 0.000 0.000 25.224", "S 0.000 0.000 27.548", "Zn 3.735 2.157 28.375", "S 3.735 2.157 30.700", "Zn 1.868 1.078 31.527", "S 1.868 1.078 33.853", "Zn 0.000 0.000 34.679", "S 0.000 0.000 37.005", "Zn 3.735 2.157 37.832", "S 3.735 2.157 40.157", "Zn 1.868 1.078 40.984", "S 1.868 1.078 43.309"]}, "run_times": ["r²SCAN relaxation of the perfect crystal, in the DFT code (2 atoms): 7 s on 8 vCPUs (AMD EPYC).", "r²SCAN relaxation of a fault, with single points of it and of the perfect crystal, in the DFT code (28 atoms): 150 s on 16 vCPUs (Intel Xeon 6975P-C).", "HSE06 single points on r²SCAN's structures, in the DFT code (28 atoms): 288 s on 16 vCPUs (Intel Xeon).", "PBEsol search for the perfect crystal's volume, in the DFT code (2 atoms): 4 s on 8 vCPUs (AMD EPYC).", "PBEsol single points on r²SCAN's structures, in the DFT code (28 atoms): 91 s on 16 vCPUs (AMD EPYC 9755).", "LDA search for the perfect crystal's volume, in the DFT code (2 atoms): 4 s on 8 vCPUs (AMD EPYC).", "LDA single points on r²SCAN's structures, in the DFT code (28 atoms): 89 s on 16 vCPUs (Intel Xeon).", "TASK single points on r²SCAN's structures, in the DFT code (28 atoms): 182 s on 16 vCPUs (Intel Xeon)."]}